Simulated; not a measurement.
{"formula": "CaYMn2O6", "space_group": "Pmc2_1", "property": "band gap", "method": {"name": "HSE06, without phonons or spin–orbit coupling", "program": "dft", "known_error": "In our tests HSE06 and r²SCAN disagreed on which magnets are half-metals, as on Co₂MnSi and Co₂FeSi, and we have no test of one spin's gap against measurement."}, "notes": ["HSE06 exaggerates a metal's splitting of the spins, and can make a half-metal of one that really has no such gap, or no moments.", "The calculation keeps the crystal's symmetry, so it could miss a gap that needs orbitals or charges to order, or atoms to pair.", "The remaining notes are on the crystal's structure and ground state.", "r²SCAN+U can choose the wrong magnetic order, or give one to a crystal that really has none."], "caution": "The crystal's structure or ground state is in some doubt; see the notes after the results.", "values": {"band_gap_eV": 0.0, "gap_of_one_spin_eV": 4.72, "sizes_of_the_largest_moments_within_atomic_spheres_μB": {"Mn": 3.11}}, "structure": {"cell": {"a": 7.507, "b": 5.287, "c": 5.452}, "sites": [["Ca", "2a", 0, 0.2393, 0], ["Y", "2b", 0.5, 0.2626, 0.1098], ["Mn", "4c", 0.2469, 0.2469, 0.5511], ["O", "2a", 0, 0.3301, 0.5741], ["O", "2b", 0.5, 0.1592, 0.5253], ["O", "4c", 0.2154, 0.0517, 0.2497], ["O", "4c", 0.3035, 0.4579, 0.8424]], "relaxed_in": "r²SCAN+U (U = 1.7 eV on Mn)", "starting_structure": "a guess, made by putting other elements into another crystal's structure, and relaxing or resizing it with learned potentials"}, "ground_state": {"method": "r²SCAN+U", "program": "dft", "energy_above_hull_meV_per_atom": 0, "band_gap_eV": 0.0, "magnetic_order": "ferromagnetic"}, "notes_on_the_results": {"notes": ["It is a half-metal in HSE06: the minority spin has a gap of 4.72 eV, with the Fermi level about 2.5 eV above the gap's lower edge.", "In r²SCAN+U it is a half-metal too.", "The remaining notes are on the crystal's structure and ground state.", "The crystal comes out as a metal with its U, which suits insulators: a U favours moments, and an order of charges or orbitals that would open a gap can be missed."]}, "run_times": {"this_property": ["HSE06 single point with band energies, 2 runs (20 atoms, 90 k-points, bands at 9 k-points, spin-polarised): 1.9 to 4.0 min each on 16 vCPUs.", "PBEsol+U single point, 6 runs (20 atoms, 18 k-points, spin-polarised): 11 to 16 s each on 4 vCPUs (AMD EPYC), summing to 81 s.", "PBEsol+U search for the lowest filling of the orbitals (20 atoms, 18 k-points, spin-polarised, light settings): 1.7 min on 4 vCPUs (AMD EPYC).", "Together these used 1.8 vCPU-hours."]}}